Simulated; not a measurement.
{"formula": "PdGe", "space_group": "Pnma", "property": "dilute substitutional solute", "of": {"solute": "B", "on_the_site_of": "Ge"}, "method": {"name": "r²SCAN supercell, relaxed in a fixed cell and corrected for its strain", "program": "dft", "known_error": "In pure non-magnetic metals, plain r²SCAN missed 22 measured heats of solution by 0.13 eV on average and up to 0.5, 32 changes of volume by 0.6 Å³ and up to 3.8, with transition metals' the worst, and 18 bindings with a vacancy by 0.07 eV and up to 0.2, and all three heats at saturation were 0.3 to 0.7 eV too high; no compound was checked."}, "notes": ["One atom of B took the place of one of Ge in a supercell of 64 atoms that repeats every 11.1 Å, and the atoms were relaxed in the fixed cell."], "structure": {"cell": {"a": 5.764, "b": 3.572, "c": 6.27}, "sites": [["Pd", "4c", 0.0032, 0.25, 0.191], ["Ge", "4c", 0.1853, 0.25, 0.5786]], "relaxed_in": "r²SCAN", "starting_structure": "a measured one from the Crystallography Open Database"}, "values": {"replaces": "Ge", "heat_of_solution_from_its_element_eV": 1.55, "chemical_potential_of_the_replaced_atom_for_that_heat_from_its_element_eV": -0.11, "heat_of_solution_at_saturation_eV": 1.55, "change_of_volume_Å3_per_solute_atom": -6.9}, "ground_state": {"method": "r²SCAN", "program": "dft", "energy_above_hull_meV_per_atom": 0, "magnetic_order": "none"}, "notes_on_the_results": {"notes": ["Its heat of solution on Ge is 1.55 eV, counted from α-rhombohedral B (space group R-3m). That is for the growth of the host that favours the solute most, with a chemical potential, counted from the element at 0 K, of −0.11 eV for Ge, in equilibrium with solid Pd₂Ge from the Materials Project. None of the compounds of B that were calculated would form first in that growth, so the heat at saturation is the same. The higher the heat at saturation, the less dissolves there. The other elements' sites weren't calculated, and may be cheaper.", "Relaxing moves the nearest atoms: 6 Pd by between 0.37 Å inwards and 0.07 Å outwards; 2 Ge by 0.04 Å inwards. The B ends 0.41 Å off the site, and as nearest neighbours has 6 Pd at 2.18 to 3.06 Å and 3 Ge at 3.24 Å. By the cell's stress and the host's bulk modulus, each atom of B would shrink the crystal by 6.9 Å³, or 43% of a mean atom's volume. For the fixed cell's strain, 0.01 eV has been taken off its energy there. This state has no moments, and no run started with one on the solute.", "No site between the atoms was calculated, and B usually prefers one in a metal. The cell was relaxed again after the B had been pushed 0.3 Å off its place, so that no symmetry could hold it. That gained no more than 0.02 eV. A lower form may still have been missed. Zero-point motion and the entropy of vibrations are left out."]}, "run_times": {"this_property": ["Choice of a supercell: 2 s on 16 vCPUs (Intel Xeon).", "r²SCAN single point (8 atoms, 1,152 k-points): 13 s on 16 vCPUs (AMD EPYC).", "r²SCAN single point, 4 runs: from 9 s (8 atoms, 1,152 k-points) to 3.6 min (64 atoms, 144 k-points) on 16 vCPUs (AMD EPYC), summing to 5.2 min.", "r²SCAN relaxation in a fixed cell, 3 runs (64 atoms, 16 k-points): from 51 s (4 steps) to 78 s (5 steps) on 16 vCPUs (AMD EPYC), summing to 3.2 min.", "Together these used 2.3 vCPU-hours.", "Its runs, timed or not, include those on the perfect crystal, but not any shared ones behind its elements' energies and its competing phases."]}}